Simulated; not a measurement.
{"formula": "Na2LiP3O9·4H2O", "space_group": "P-1", "property": "Bader charges", "method": {"name": "r²SCAN, with Bader's analysis of the density", "program": "our DFT code", "known_error": "In our tests on over 100 crystals, our DFT code's and VASP's mean charges of an element differed by 0.01 e in the median, and by about 0.3 e at most, in perchlorates, where our DFT code's match a calculation with all the electrons."}, "notes": ["Sites are numbered by element in the order of the structure's list, and are given only where an element's atoms differ by 0.05 e or more.", "A Bader charge is not an oxidation state: in a salt it's usually smaller, and in an alloy it also counts how the atoms share the space.", "Our own script averages the atoms' charges, and gives any maximum of the density on a bond between two like atoms of a non-metal or metalloid to those atoms.", "The remaining notes are on the crystal's structure and ground state.", "The gap in r²SCAN is typically 20 to 30% too narrow, by our tests."], "values": {"mean_charges_e": {"Na": 0.9, "Li": 0.91, "H": 0.62, "P": 3.85, "O": -1.48}, "charges_of_unlike_sites_e": {"O1": -1.56, "O2": -1.28, "O3": -1.3, "O4": -1.56, "O5": -1.25, "O6": -1.61, "O7": -1.57, "O8": -1.56, "O9": -1.61, "O10": -1.58, "O11": -1.61, "O12": -1.25, "O13": -1.54}, "mean_basin_volumes_Å3": {"Na": 8.7, "Li": 3.0, "H": 1.9, "P": 2.9, "O": 18.0}}, "structure": {"cell": {"a": 6.88, "b": 9.333, "c": 9.785, "alpha": 94.95, "beta": 104.34, "gamma": 108.15}, "sites": [["Na", "2i", 0.0643, 0.4494, 0.3457], ["Na", "2i", 0.3124, 0.839, 0.5331], ["Li", "2i", 0.1268, 0.2409, 0.1145], ["H", "2i", 0.0317, 0.9505, 0.1366], ["H", "2i", 0.0728, 0.7194, 0.2078], ["H", "2i", 0.1799, 0.0583, 0.2795], ["H", "2i", 0.2383, 0.811, 0.8393], ["H", "2i", 0.241, 0.7123, 0.9554], ["H", "2i", 0.2937, 0.7063, 0.2322], ["H", "2i", 0.4112, 0.0623, 0.1804], ["H", "2i", 0.4663, 0.0489, 0.8235], ["P", "2i", 0.2255, 0.203, 0.5304], ["P", "2i", 0.3138, 0.2757, 0.8379], ["P", "2i", 0.4248, 0.5182, 0.6782], ["O", "2i", 0.0299, 0.2221, 0.442], ["O", "2i", 0.1426, 0.0508, 0.1752], ["O", "2i", 0.1417, 0.7329, 0.8764], ["O", "2i", 0.1605, 0.2387, 0.9251], ["O", "2i", 0.1818, 0.6983, 0.2789], ["O", "2i", 0.1887, 0.1682, 0.6834], ["O", "2i", 0.2654, 0.5812, 0.5987], ["O", "2i", 0.3139, 0.0917, 0.4733], ["O", "2i", 0.3351, 0.4443, 0.8047], ["O", "2i", 0.3463, 0.3864, 0.2631], ["O", "2i", 0.4195, 0.3662, 0.5826], ["O", "2i", 0.4449, 0.9426, 0.7886], ["O", "2i", 0.4724, 0.7405, 0.1124]], "relaxed_in": "r²SCAN", "starting_structure": "a measured one from the Crystallography Open Database"}, "ground_state": {"method": "r²SCAN", "program": "our DFT code", "energy_above_hull_meV_per_atom": 26, "magnetic_order": "none"}, "notes_on_the_results": {"notes": ["The basins leave out 2% of the cell, where the density is under 0.001 electrons per bohr³."]}, "run_times": {"this_property": ["Our DFT code, r²SCAN single point with Bader charges (54 atoms, 72 k-points): 44 s on 16 vCPUs (AMD EPYC)."]}}